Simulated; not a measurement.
{"material": "amorphous Ta₅₉Nb₃₆Ba₅ oxide", "family": "optical oxide films and glasses", "design": {"base": "Ta", "second": "Ba", "second_percent": 5, "third": "Nb", "third_percent": 36, "fourth": null, "fourth_percent": 0}, "nominal_atomic_percent": {"Ba": 1.46, "Nb": 10.51, "O": 70.8, "Ta": 17.23}, "method": "One cell of this glass, which learned potentials quenched from the melt and DFT then relaxed. One cell's values scatter about the glass's. Springs kept the hot anions from pairing. So fast a quench leaves more disorder than a real glass has, and the composition may really crystallise or unmix. VASP then calculated the cells in r²SCAN+rVV10 at one k-point, without spin. A cell counts as relaxed if no force is over 0.15 eV/Å. A learned potential proposes how the ions follow a strain or a field, and directions in which it slides are pinned. That can leave one cell's modulus a fifth too high. The moduli are Voigt's averages, an upper bound. Neighbours are counted within 1.32 times the cation's usual distance to its three nearest anions, and their means are over the cations. The mean bond length averages each kind of bond's median. The formation energy is from the elements' crystals and molecules, whose runs had their own cutoff and k-meshes, with no correction. The electrons' responses are plain r²SCAN's. The spectrum is of independent electrons on a finer mesh, with the empty bands raised by HSE06's shift. Tauc's line is fitted where α is 30,000 to 200,000 per cm, and no gap is given where it ends well below the cells' lowest transitions. The index is at 633 nm, from ε∞ in a finite field, with that spectrum's dispersion.", "check_against_measurements": {"summary": "Against measurements on dense films and bulk glasses of oxides and oxynitrides, this method's mean error, and its root-mean-square error in a change, were: density 1% low and 5% (45 cases); Young's modulus 18% low and 21% (29 cases); index 1% high and 3% (34 cases); dielectric constant κ 3% low and 37% (76 cases); Tauc gap 13% low and 23% (31 cases, and 1 with no value). Over amorphous materials of all sorts, they were 1% high and 2% for 50 bond lengths, and 1% high and 13% for 53 coordination numbers. No formation energy or thermal conductivity was compared.", "properties": {"density": {"bar": "met", "least_change_taken_as_resolved": "12%"}, "Young's modulus": {"bar": "missed, with an error in a change of 21% (23% among films), against a bar of 11% and 64% for predicting no change", "least_change_taken_as_resolved": "26%"}, "refractive index": {"bar": "missed, with an error in a change of 4.1% among films, against a bar of 3.5% and 19% for predicting no change", "least_change_taken_as_resolved": "7%"}, "dielectric constant κ": {"bar": "missed, with an error in a change of 37% (45% among films), against a bar of 15% and 90% for predicting no change", "least_change_taken_as_resolved": "57%"}, "Tauc gap": {"bar": "missed, with an error in a change of 23%, against a bar of 9% and 39% for predicting no change", "least_change_taken_as_resolved": "26%"}, "mean bond length": {"bar": "missed, with an error in a change of 2.7% among films, against a bar of 2% and 22% for predicting no change", "least_change_taken_as_resolved": "4%"}, "mean coordination number": {"bar": "missed, with an error in a change of 13% (15% among films), against a bar of 10% and 69% for predicting no change", "least_change_taken_as_resolved": "17%"}}}, "atoms_in_the_cell": {"Ba": 2, "Nb": 10, "O": 72, "Ta": 18}, "density_g_per_cm3": 6.264, "youngs_modulus_gpa": 62.925, "mean_coordination": 5.767, "mean_bond_length_angstrom": 2.041, "formation_energy_ev_per_atom": -2.99, "static_dielectric_constant": 20.248, "refractive_index": 2.097, "tauc_gap_ev": 4.4, "bulk_modulus_gpa": 52.046, "shear_modulus_gpa": 24.23, "electronic_dielectric_constant": 4.204, "hse06_gap_between_levels_at_gamma_ev": 4.319, "failures": [], "structure_from_the_learned_potential": {"cubic_cell_side_angstrom": 11.454, "positions_angstrom": {"Ba": [[0.871, 4.097, 10.979], [7.256, 3.275, 10.868]], "Nb": [[1.372, 10.964, 5.731], [3.585, 1.147, 7.862], [7.164, 5.366, 7.41], [5.818, 9.925, 0.758], [2.14, 8.336, 3.51], [7.107, 5.305, 2.824], [0.086, 9.718, 11.234], [10.451, 6.98, 1.937], [9.832, 3.917, 2.221], [5.902, 2.62, 5.037]], "O": [[4.011, 7.088, 10.838], [10.391, 2.582, 6.512], [6.279, 3.744, 6.793], [1.924, 0.838, 7.217], [0.785, 7.704, 2.433], [3.327, 0.819, 9.732], [8.46, 2.288, 8.661], [3.277, 1.044, 2.073], [9.405, 6.005, 0.519], [5.803, 8.505, 8.188], [9.976, 2.826, 3.722], [2.533, 5.089, 6.987], [4.81, 8.348, 5.709], [10.348, 10.389, 9.798], [4.416, 2.262, 6.357], [6.323, 10.017, 10.415], [8.992, 8.841, 7.846], [0.258, 7.486, 7.01], [1.145, 11.364, 11.419], [5.306, 2.483, 0.782], [4.056, 10.647, 0.375], [5.715, 11.101, 2.32], [2.449, 4.068, 3.105], [5.188, 5.614, 7.964], [8.867, 0.101, 3.612], [3.483, 9.734, 3.195], [7.922, 11.119, 8.709], [8.829, 4.621, 7.204], [5.634, 0.35, 4.884], [4.912, 4.852, 2.642], [0.031, 0.635, 4.83], [11.395, 10.275, 6.972], [7.944, 3.774, 1.873], [6.464, 5.79, 0.974], [0.798, 8.938, 9.429], [8.051, 8.051, 10.141], [3.633, 4.76, 0.556], [1.596, 6.308, 9.743], [8.931, 5.861, 2.99], [7.609, 1.788, 5.114], [7.402, 9.522, 3.968], [9.663, 4.516, 9.827], [4.806, 2.309, 3.505], [6.844, 4.151, 4.272], [10.432, 3.01, 0.846], [1.052, 9.54, 4.392], [3.495, 6.915, 2.478], [6.425, 6.945, 3.722], [9.028, 0.075, 6.141], [7.022, 9.78, 6.367], [2.812, 0.306, 4.761], [9.674, 8.383, 3.006], [2.562, 9.667, 6.489], [8.631, 1.031, 11.134], [10.667, 8.107, 0.374], [1.803, 8.809, 0.176], [7.373, 6.895, 6.303], [7.477, 5.651, 9.249], [5.415, 8.24, 1.231], [3.541, 9.505, 9.358], [11.293, 5.274, 2.177], [4.382, 4.582, 5.223], [3.789, 3.062, 8.612], [10.448, 7.058, 9.173], [2.892, 7.54, 8.034], [0.194, 4.59, 8.114], [2.376, 6.852, 4.685], [10.55, 10.507, 1.337], [10.875, 1.94, 9.255], [4.551, 11.048, 7.528], [2.573, 2.481, 0.365], [7.791, 9.888, 1.184]], "Ta": [[6.557, 8.17, 5.176], [2.584, 8.056, 10.063], [9.297, 0.704, 9.543], [9.065, 6.417, 10.158], [3.922, 3.094, 1.7], [9.887, 1.504, 5.127], [1.244, 6.122, 7.893], [4.233, 4.228, 7.22], [4.026, 9.065, 7.525], [2.849, 0.591, 0.067], [3.403, 5.395, 3.846], [7.472, 11.125, 5.128], [4.217, 0.073, 3.442], [10.835, 8.879, 8.056], [7.336, 9.321, 8.891], [10.031, 3.384, 8.288], [4.636, 6.33, 1.008], [9.096, 10.085, 2.415]]}}, "structure_relaxed_by_dft": {"cubic_cell_side_angstrom": 11.417, "positions_angstrom": {"Ba": [[0.912, 4.108, 10.898], [7.247, 3.293, 10.838]], "Nb": [[1.337, 10.94, 5.7], [3.555, 1.147, 7.854], [7.151, 5.39, 7.435], [5.77, 9.887, 0.781], [2.126, 8.316, 3.487], [7.092, 5.279, 2.816], [0.057, 9.632, 11.194], [10.413, 6.921, 1.943], [9.817, 3.914, 2.153], [5.868, 2.632, 5.047]], "O": [[3.991, 7.044, 10.8], [10.383, 2.609, 6.471], [6.259, 3.743, 6.82], [1.897, 0.826, 7.212], [0.756, 7.718, 2.389], [3.334, 0.795, 9.721], [8.441, 2.288, 8.644], [3.255, 1.046, 2.072], [9.398, 5.802, 0.587], [5.807, 8.468, 8.174], [9.946, 2.846, 3.681], [2.536, 5.088, 6.909], [4.793, 8.297, 5.677], [10.298, 10.314, 9.749], [4.398, 2.252, 6.368], [6.282, 10.003, 10.401], [8.949, 8.805, 7.809], [0.257, 7.5, 6.896], [1.099, 11.288, 11.349], [5.267, 2.496, 0.767], [3.998, 10.581, 0.41], [5.709, 11.077, 2.326], [2.439, 4.026, 3.134], [5.187, 5.591, 8.019], [8.847, 0.13, 3.594], [3.472, 9.711, 3.214], [7.89, 11.096, 8.678], [8.789, 4.603, 7.195], [5.617, 0.386, 4.892], [4.882, 4.847, 2.646], [0.029, 0.656, 4.783], [11.34, 10.283, 6.941], [7.913, 3.74, 1.879], [6.44, 5.745, 0.968], [0.801, 8.905, 9.37], [8.1, 8.07, 10.159], [3.556, 4.746, 0.574], [1.606, 6.276, 9.668], [8.909, 5.839, 3.019], [7.601, 1.825, 5.111], [7.442, 9.499, 3.944], [9.677, 4.541, 9.783], [4.787, 2.304, 3.5], [6.81, 4.151, 4.277], [10.44, 2.981, 0.808], [1.028, 9.53, 4.361], [3.453, 6.88, 2.49], [6.413, 6.941, 3.672], [9.0, 0.119, 6.144], [6.986, 9.758, 6.319], [2.793, 0.335, 4.742], [9.651, 8.33, 3.012], [2.563, 9.655, 6.446], [8.629, 1.023, 11.117], [10.544, 7.924, 0.247], [1.749, 8.731, 0.171], [7.361, 6.872, 6.27], [7.535, 5.732, 9.249], [5.37, 8.193, 1.25], [3.552, 9.458, 9.323], [11.299, 5.255, 2.216], [4.411, 4.54, 5.215], [3.711, 3.064, 8.602], [10.464, 7.008, 9.056], [2.878, 7.52, 7.968], [0.213, 4.581, 8.038], [2.316, 6.834, 4.675], [10.513, 10.356, 1.332], [10.857, 1.927, 9.217], [4.539, 11.015, 7.489], [2.515, 2.456, 0.381], [7.752, 9.797, 1.181]], "Ta": [[6.552, 8.15, 5.146], [2.574, 8.009, 10.004], [9.286, 0.706, 9.514], [9.145, 6.448, 10.197], [3.878, 3.085, 1.71], [9.849, 1.545, 5.082], [1.236, 6.14, 7.807], [4.227, 4.222, 7.219], [4.03, 9.052, 7.475], [2.799, 0.573, 0.079], [3.37, 5.375, 3.877], [7.47, 11.128, 5.107], [4.206, 0.101, 3.458], [10.798, 8.851, 8.0], [7.324, 9.296, 8.897], [10.017, 3.395, 8.246], [4.612, 6.306, 1.022], [9.027, 10.019, 2.438]]}}, "run_times": ["melt and quench on the learned potential PET-MAD-S 1.6 (with VASP's single points, to correct its pressure), 6 runs (100 to 102 atoms): 6,386 to 9,798 s each on 4 vCPUs (AMD EPYC, Intel Xeon).", "r²SCAN+rVV10 relaxation in VASP, 6 runs (100 to 102 atoms): 837 to 1,450 s each on 16 vCPUs (AMD EPYC).", "r²SCAN response to a field in VASP, 4 runs (100 to 102 atoms): 2,806 to 4,291 s each on 16 vCPUs (AMD EPYC).", "r²SCAN+rVV10 force constants in VASP, 4 runs (100 to 102 atoms): 573 to 1,289 s each on 16 vCPUs (AMD EPYC, Intel Xeon).", "r²SCAN+rVV10 elastic constants in VASP, 6 runs (100 to 102 atoms): 946 to 1,542 s each on 16 vCPUs (AMD EPYC, Intel Xeon).", "HSE06 levels in VASP, 4 runs (100 to 102 atoms): 459 to 495 s each on 16 vCPUs (AMD EPYC).", "r²SCAN optical spectrum in VASP, 4 runs (100 to 102 atoms): 801 to 1,550 s each on 16 vCPUs (AMD EPYC, Intel Xeon)."]}